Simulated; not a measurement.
{"material": "amorphous SiO₂/largely crystalline HfO₂ with an oxide layer of 50% Al and 50% Ge", "family": "dipole layers between amorphous silica and largely crystalline hafnia", "design": {"dopant": "Ge", "codopant": "Al", "share": 50}, "added_cations_1e14_per_cm2": {"Al": 3.63, "Ge": 3.63}, "method": "Learned potentials made this structure. NEP89 quenched the two films, and PET-MAD relaxed them, and then, with every mass set to 25 u, melted the middle of the stack at 5000 K, held it at 3200 K for 4.5 ps, cooled it to 1400 K in 9 ps and then to 100 K, and relaxed it. r²SCAN at 500 eV (PAW, Γ point, dipole correction) then relaxed it for up to 12 steps, towards 0.12 eV/Å. Atoms tagged 0 stayed where the potentials put them, and those tagged 2 moved as one body. The undoped stacks' and crystalline oxides' values were calculated beforehand in the DFT code, with the same PAW files. A threshold shift is the vacuum step of a blank, which is the same stack with a layer of HfO₂, less this stack's.", "check_against_measurements": "This method missed its check: for six elements, differences between mean shifts were 0.32 V off, where 0.25 was allowed and predicting no change gives 0.44. That supports a large change's direction, and not its size. The other quantities are unchecked. Measured with Al alone, in other stacks: +40 mV for each 10¹⁴/cm² (Suarez-Segovia et al., IEEE Electron Device Letters), and +0.12 V for 0.56 nm of its oxide (Zheng et al., IEEE Transactions on Electron Devices, 2022). No measured shift was compared for Ge.", "limits": "There is no silicon channel, gate metal or fixed charge, and the layer was put at the interface by hand. The potentials have no explicit long-range electrostatics. PET-MAD's energies favour large dipoles more than r²SCAN's do, so it probably exaggerates differences between layers. The slab's free faces can set its gap. The melt's height is fixed by an assumed volume for each oxide, which the added thickness mostly repeats.", "note": "This is one small glass. Its step scatters from glass to glass by 0.6 to 1.2 V, depending on the layer, so only the mean of many is a prediction. A state's shares are as the DFT code divides it among the atoms, and another division would give other shares.", "zero_of_the_shifts": "The blank only adds HfO₂ to HfO₂, which should shift nothing, yet its vacuum step lies 0.26 ± 0.05 V from that of the stack with no layer, for an unknown cause. So the zero of these shifts is unsure by about that much, and those from the blank were mostly more negative than the measured ones.", "threshold_shift_of_all_cells_V": {"mean": 0.237, "standard_error": 0.084, "cells": 124, "mean_from_the_stack_with_no_layer": 0.502}, "r2SCAN": {"vacuum_step_hafnia_less_silica_eV": -1.339, "slab_gap_eV": 4.43, "highest_filled_state_shares": {"O": 0.94, "Si": 0.0, "Hf": 0.05, "Ge": 0.0, "Al": 0.0}, "lowest_empty_state_shares": {"O": 0.54, "Si": 0.01, "Hf": 0.28, "Ge": 0.13, "Al": 0.03}, "threshold_shift_V": -0.589, "largest_force_left_eV_per_angstrom": 0.11, "dopants": {"Al": {"effective_coordination_number": 4.39, "oxygen_bond_angstrom": 1.818, "share_of_its_oxygens_on_Si": 0.25, "share_of_its_oxygens_on_Hf": 0.56}, "Ge": {"effective_coordination_number": 3.94, "oxygen_bond_angstrom": 1.752, "share_of_its_oxygens_on_Si": 0.27, "share_of_its_oxygens_on_Hf": 0.4}}, "Si_O_Si_bridges": 44, "oxygens_on_one_Si": 8, "O_O_bonds": 0}, "structure_from_the_learned_potentials": {"cell_angstrom": [10.5, 10.5, 29.0], "elements": "O O O O Si O O Si Si Si O O Si O O O O Si Si O O O O O Si Si O Si O O O O O Si Si Si O Si Si Si Si O O O O O O Si O O O O O O O O O O Si Si Si O O Si O O Si O O O Si O O O O O Hf O O Hf O O O O Hf O O O O O O O Hf O Hf O Hf O O Hf O O Hf Hf Hf Hf O Hf Hf O O Hf O O Hf O O O O O O Hf Hf O Hf O O O O O Hf Hf Hf O O Hf O Hf O O Hf O O O O Ge Ge O O O O Ge Al O O O O Ge O O Al O O O Al Al", "tags": "1011010000011000100100010110010101111111100011011001010111101110100100012111122221221221111122111222111211122112121221212111211212122222122112221111111111111111111111", "positions_angstrom": [[2.584, 6.745, 10.334], [8.428, 9.501, 7.536], [1.164, 2.614, 9.791], [9.9, 8.338, 13.816], [6.46, 1.243, 6.06], [7.591, 7.482, 12.32], [7.334, 5.438, 5.777], [0.918, 10.482, 6.574], [5.293, 10.36, 8.304], [8.407, 6.592, 6.235], [3.147, 2.494, 6.143], [9.175, 5.129, 13.189], [6.551, 8.24, 11.29], [2.041, 4.934, 6.113], [6.105, 4.55, 8.026], [6.341, 0.931, 7.652], [5.21, 0.119, 9.879], [0.314, 2.493, 8.386], [7.405, 8.448, 8.232], [1.964, 10.12, 10.094], [0.814, 1.424, 7.296], [8.409, 8.034, 5.404], [5.873, 8.886, 7.843], [4.692, 5.16, 10.251], [0.693, 5.272, 6.981], [5.098, 10.492, 12.876], [5.448, 1.433, 12.15], [3.574, 0.929, 6.188], [9.287, 2.164, 8.78], [5.306, 2.738, 9.799], [3.861, 0.274, 7.664], [3.644, 10.061, 12.294], [2.281, 0.068, 5.676], [0.632, 9.508, 9.377], [0.912, 8.033, 13.402], [0.092, 5.244, 12.318], [3.575, 5.898, 12.548], [1.057, 6.593, 9.782], [9.019, 1.266, 10.107], [8.478, 5.204, 14.685], [2.185, 10.309, 11.701], [7.872, 6.982, 7.727], [10.147, 10.115, 5.625], [5.003, 0.852, 5.39], [6.224, 9.547, 12.171], [0.312, 8.015, 9.866], [0.218, 3.897, 7.645], [5.868, 1.449, 10.587], [1.718, 1.33, 12.065], [9.927, 5.966, 6.21], [1.153, 6.205, 8.208], [5.125, 7.5, 11.059], [7.592, 0.254, 5.399], [1.246, 9.143, 12.301], [3.555, 4.084, 8.153], [7.459, 1.227, 10.411], [0.941, 6.444, 13.017], [6.911, 4.7, 14.976], [0.769, 2.452, 11.388], [6.264, 4.364, 6.395], [3.984, 6.345, 11.064], [9.826, 10.376, 9.828], [0.1, 5.625, 10.717], [4.898, 4.13, 9.067], [9.718, 1.966, 11.4], [6.743, 2.852, 5.945], [3.355, 4.049, 6.528], [0.85, 3.794, 12.314], [0.94, 9.397, 7.778], [4.732, 4.597, 5.839], [8.635, 9.6, 5.927], [7.351, 8.45, 9.876], [4.601, 9.566, 21.795], [0.49, 8.192, 16.469], [5.685, 2.333, 18.494], [8.574, 4.338, 19.85], [9.872, 4.271, 17.783], [7.37, 0.82, 23.555], [2.072, 9.565, 21.589], [0.83, 2.567, 23.177], [7.37, 7.822, 23.566], [1.993, 8.197, 14.605], [7.37, 4.315, 23.561], [4.926, 4.321, 23.603], [2.486, 2.634, 16.067], [4.926, 7.815, 23.606], [4.605, 2.569, 21.79], [2.371, 4.758, 15.062], [7.989, 0.845, 19.943], [8.731, 6.11, 17.968], [3.282, 4.301, 19.915], [2.911, 0.872, 20.037], [6.075, 2.567, 23.184], [9.848, 9.566, 21.798], [4.665, 4.008, 18.24], [3.318, 5.942, 17.796], [7.244, 2.741, 19.539], [4.928, 0.819, 23.606], [7.321, 6.075, 21.606], [6.073, 9.566, 23.187], [0.712, 4.346, 19.477], [2.995, 8.304, 16.876], [4.639, 7.705, 18.012], [0.825, 6.067, 23.18], [1.807, 2.598, 19.52], [2.57, 9.511, 19.397], [6.932, 0.034, 17.178], [3.487, 7.817, 22.074], [6.069, 6.068, 23.187], [0.991, 7.819, 19.441], [3.052, 2.645, 17.973], [8.734, 7.819, 22.088], [5.968, 5.786, 17.558], [7.32, 9.568, 21.602], [7.268, 6.043, 19.398], [4.604, 6.069, 21.787], [10.182, 4.321, 23.608], [8.599, 7.827, 19.942], [2.123, 7.82, 23.553], [4.346, 9.596, 18.579], [9.85, 6.07, 21.794], [2.002, 5.973, 19.441], [7.466, 9.494, 19.398], [1.371, 10.187, 17.821], [3.49, 4.318, 22.072], [5.872, 8.111, 16.367], [6.023, 4.49, 19.742], [2.076, 2.57, 21.589], [6.226, 7.852, 19.288], [2.123, 4.314, 23.546], [2.075, 6.631, 16.154], [3.492, 0.817, 22.072], [8.738, 4.319, 22.086], [10.183, 0.818, 23.606], [9.852, 2.571, 21.794], [0.828, 9.565, 23.179], [3.428, 7.603, 19.902], [8.74, 0.818, 22.084], [2.123, 0.815, 23.543], [4.557, 6.246, 15.103], [10.037, 7.663, 18.135], [2.074, 6.074, 21.593], [10.181, 7.815, 23.61], [7.325, 2.573, 21.6], [9.24, 9.582, 18.327], [8.201, 8.163, 13.828], [7.872, 1.447, 16.588], [4.698, 3.584, 13.683], [7.908, 6.786, 14.981], [2.218, 0.726, 15.618], [0.074, 1.587, 19.199], [10.292, 0.475, 17.917], [5.826, 3.25, 15.0], [5.119, 10.409, 14.478], [0.793, 3.104, 16.96], [9.554, 0.9, 16.39], [7.01, 1.991, 15.217], [3.842, 5.042, 14.038], [0.789, 5.951, 17.589], [8.278, 2.807, 17.708], [1.866, 9.509, 16.092], [9.474, 4.692, 15.793], [7.636, 9.519, 14.655], [4.567, 3.419, 16.233], [6.234, 9.711, 15.667], [6.186, 6.36, 15.827]]}, "structure_after_r2SCAN": {"cell_angstrom": [10.5, 10.5, 29.0], "elements": "O O O O Si O O Si Si Si O O Si O O O O Si Si O O O O O Si Si O Si O O O O O Si Si Si O Si Si Si Si O O O O O O Si O O O O O O O O O O Si Si Si O O Si O O Si O O O Si O O O O O Hf O O Hf O O O O Hf O O O O O O O Hf O Hf O Hf O O Hf O O Hf Hf Hf Hf O Hf Hf O O Hf O O Hf O O O O O O Hf Hf O Hf O O O O O Hf Hf Hf O O Hf O Hf O O Hf O O O O Ge Ge O O O O Ge Al O O O O Ge O O Al O O O Al Al", "tags": "1011010000011000100100010110010101111111100011011001010111101110100100012111122221221221111122111222111211122112121221212111211212122222122112221111111111111111111111", "positions_angstrom": [[2.672, 6.846, 10.256], [8.428, 9.501, 7.536], [1.204, 2.594, 9.759], [10.098, 8.356, 13.73], [6.46, 1.243, 6.06], [7.709, 7.472, 12.247], [7.334, 5.438, 5.777], [0.918, 10.482, 6.574], [5.293, 10.36, 8.304], [8.407, 6.592, 6.235], [3.147, 2.494, 6.143], [9.308, 5.108, 13.002], [6.648, 8.246, 11.256], [2.041, 4.934, 6.113], [6.105, 4.55, 8.026], [6.341, 0.931, 7.652], [5.24, 0.131, 9.876], [0.314, 2.493, 8.386], [7.405, 8.448, 8.232], [2.043, 10.142, 10.017], [0.814, 1.424, 7.296], [8.409, 8.034, 5.404], [5.873, 8.886, 7.843], [4.722, 5.182, 10.226], [0.693, 5.272, 6.981], [5.183, 10.469, 12.835], [5.504, 1.422, 12.141], [3.574, 0.929, 6.188], [9.287, 2.164, 8.78], [5.313, 2.745, 9.804], [3.861, 0.274, 7.664], [3.736, 10.037, 12.245], [2.281, 0.068, 5.676], [0.671, 9.525, 9.376], [1.096, 8.014, 13.293], [0.259, 5.22, 12.238], [3.657, 5.985, 12.468], [1.135, 6.637, 9.751], [9.055, 1.278, 10.12], [8.711, 5.177, 14.524], [2.292, 10.301, 11.62], [7.872, 6.982, 7.727], [10.147, 10.115, 5.625], [5.003, 0.852, 5.39], [6.313, 9.54, 12.136], [0.352, 8.033, 9.871], [0.218, 3.897, 7.645], [5.905, 1.46, 10.573], [1.807, 1.305, 12.018], [9.927, 5.966, 6.21], [1.153, 6.205, 8.208], [5.227, 7.532, 10.967], [7.592, 0.254, 5.399], [1.362, 9.109, 12.167], [3.555, 4.084, 8.153], [7.497, 1.237, 10.43], [1.08, 6.412, 12.976], [7.161, 4.678, 14.82], [0.847, 2.426, 11.356], [6.264, 4.364, 6.395], [4.058, 6.417, 10.984], [9.879, 10.397, 9.849], [0.247, 5.61, 10.66], [4.898, 4.13, 9.067], [9.784, 1.987, 11.398], [6.743, 2.852, 5.945], [3.355, 4.049, 6.528], [1.013, 3.774, 12.256], [0.94, 9.397, 7.778], [4.732, 4.597, 5.839], [8.635, 9.6, 5.927], [7.436, 8.499, 9.857], [4.95, 9.506, 21.502], [0.796, 8.167, 16.235], [5.985, 2.269, 18.217], [8.909, 4.26, 19.553], [10.177, 4.211, 17.55], [7.719, 0.759, 23.262], [2.421, 9.504, 21.296], [1.179, 2.506, 22.884], [7.718, 7.762, 23.273], [2.284, 8.196, 14.391], [7.718, 4.255, 23.268], [5.275, 4.26, 23.31], [2.76, 2.586, 15.809], [5.275, 7.754, 23.313], [4.954, 2.508, 21.497], [2.663, 4.714, 14.858], [8.311, 0.785, 19.659], [9.042, 6.056, 17.707], [3.618, 4.237, 19.634], [3.237, 0.817, 19.74], [6.424, 2.506, 22.89], [10.197, 9.505, 21.505], [4.983, 3.941, 17.971], [3.627, 5.888, 17.527], [7.561, 2.67, 19.248], [5.277, 0.758, 23.313], [7.67, 6.015, 21.313], [6.422, 9.506, 22.894], [1.052, 4.289, 19.211], [3.291, 8.282, 16.678], [4.952, 7.639, 17.783], [1.174, 6.006, 22.886], [2.123, 2.526, 19.246], [2.914, 9.465, 19.093], [7.243, 0.018, 16.966], [3.836, 7.756, 21.782], [6.418, 6.007, 22.894], [1.331, 7.762, 19.165], [3.355, 2.604, 17.698], [9.083, 7.758, 21.795], [6.258, 5.745, 17.329], [7.668, 9.508, 21.309], [7.587, 5.988, 19.125], [4.953, 6.008, 21.494], [10.531, 4.26, 23.315], [8.936, 7.774, 19.652], [2.472, 7.759, 23.26], [4.714, 9.551, 18.335], [10.199, 6.01, 21.501], [2.327, 5.911, 19.166], [7.782, 9.454, 19.097], [1.69, 10.174, 17.556], [3.839, 4.257, 21.778], [6.167, 8.074, 16.155], [6.357, 4.417, 19.468], [2.425, 2.509, 21.296], [6.559, 7.791, 19.038], [2.472, 4.253, 23.253], [2.385, 6.602, 15.919], [3.841, 0.756, 21.779], [9.087, 4.258, 21.793], [10.532, 0.758, 23.313], [10.201, 2.51, 21.501], [1.177, 9.504, 22.886], [3.765, 7.544, 19.623], [9.089, 0.758, 21.79], [2.472, 0.754, 23.25], [4.821, 6.254, 14.917], [10.353, 7.609, 17.889], [2.423, 6.013, 21.3], [10.53, 7.754, 23.317], [7.674, 2.512, 21.307], [9.578, 9.543, 18.068], [8.408, 8.158, 13.709], [8.183, 1.397, 16.283], [5.045, 3.672, 13.382], [8.17, 6.762, 14.847], [2.477, 0.69, 15.34], [0.366, 1.556, 18.921], [10.6, 0.444, 17.627], [6.114, 3.215, 14.714], [5.246, 10.39, 14.434], [1.075, 3.038, 16.694], [9.854, 0.828, 16.088], [7.307, 1.957, 14.923], [4.122, 5.046, 13.848], [1.094, 5.899, 17.328], [8.584, 2.741, 17.417], [2.172, 9.48, 15.847], [9.76, 4.641, 15.564], [7.823, 9.539, 14.472], [4.855, 3.369, 15.94], [6.449, 9.699, 15.522], [6.461, 6.328, 15.619]]}, "run_times": ["melt and quench of 2 cells with the learned potential PET-MAD, 64 runs (166 atoms): 2,075 to 5,449 s each on 4 vCPUs (AMD EPYC, Intel Xeon).", "r²SCAN relaxation, 128 runs (166 atoms): 101 to 726 s each on 16 vCPUs (AMD EPYC, Intel Xeon).", "HSE06 single point, 4 runs (166 atoms): 355 to 490 s each on 16 vCPUs (AMD EPYC)."]}